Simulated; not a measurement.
{"formula": "SrLaMgTaO6", "space_group": "Pc", "property": "point defect", "of": {"defect": "Ti on Ta's site"}, "method": {"name": "DD-RSH-CAM supercell at one k-point, with the atoms held where r²SCAN left them after a search in PBEsol, and corrected for its size", "program": "Our DFT code for the hybrid's energies, with VASP 6.6.1 for the search and the defect's orbitals, our DFT code for the band gap and the permittivities, and pydefect 0.10.1 for the correction", "known_error": "Four deep acceptors' levels were 0.4 to 1.2 eV deeper than measured. Those checks against measurement, and any on this hybrid's levels in the notes, took its energies from VASP, and weren't repeated with our DFT code's, which are used here."}, "notes": ["Charges from +3 to −2 were calculated, in a supercell of 80 atoms whose images lie 11.3 Å apart. There, at one mean-value k-point, away from Γ, VASP relaxed 21 defect structures with PBEsol, and then, with r²SCAN, the best at each charge that the defect held. A relaxation stops, often at its first step in the second functional, once it is predicted to gain under 4 meV more in the first or 8 meV in the second, and that gain is counted. One that runs out of steps may have up to 50 meV left. The size correction (after Kumagai and Oba) uses a static permittivity of 23 to 25 by axis.", "Where Ti has a partly filled d or f shell, its levels are less sure, since its structures and spins come from semilocal functionals, and a hybrid too can misplace such a shell. Much of the conduction-band bottom lies on La, whose 4f levels r²SCAN misplaces, so the defect's levels are less sure than usual.", "This Ti has no valence electron left to give once the defect's charge is −1, so at +1 the further holes are on the host's atoms. Only the nearest neighbours are listed, so longer bonds may be left out.", "The remaining notes are on the crystal's structure and ground state.", "In a wide-gap oxide of Ti, V, Nb, Ta, Mo or W, the gap in r²SCAN is typically 0 to 15% below the measured edge of absorption, by our tests."], "caution": "Some of these results are doubtful; see the notes after them.", "structure": {"cell": {"a": 5.629, "b": 5.666, "c": 9.751, "beta": 125.24}, "sites": [["Sr", "2a", 0, 0.2248, 0], ["La", "2a", 0.4856, 0.2854, 0.4982], ["Mg", "2a", 0.2448, 0.248, 0.7501], ["Ta", "2a", 0.7448, 0.247, 0.2497], ["O", "2a", 0.0004, 0.4804, 0.7882], ["O", "2a", 0.068, 0.0427, 0.2914], ["O", "2a", 0.4407, 0.4652, 0.2169], ["O", "2a", 0.5013, 0.0345, 0.7092], ["O", "2a", 0.5651, 0.2691, 0.0067], ["O", "2a", 0.9074, 0.2355, 0.4943]], "relaxed_in": "r²SCAN", "starting_structure": "a calculated one from the Materials Project"}, "values": {"host_band_gap_eV": 7.18, "stable_charges": [1, -1, -2], "transition_levels": [{"charges": "+1/-1", "above_valence_band_eV": 2.04, "below_conduction_band_eV": 5.14}, {"charges": "-1/-2", "above_valence_band_eV": 5.62, "below_conduction_band_eV": 1.56}]}, "ground_state": {"method": "r²SCAN", "program": "our DFT code", "energy_above_hull_meV_per_atom": 0, "magnetic_order": "none"}, "notes_on_the_results": {"notes": ["VASP then ran DD-RSH-CAM on five of the defect's structures and on the perfect cell, with the atoms held. Those are the states that were stable in r²SCAN or might become so, with any other spin that lay lowest in PBEsol but that neither of the two could hold, and the hybrid hasn't tested any other charge. The valence-band top is the perfect cell's highest level, moved by r²SCAN's step from its k-point to the true top, and the gap of 7.2 eV is DD-RSH-CAM's by our DFT code. These values leave out spin–orbit coupling, which narrows the ground state's gap by 0.04 eV. DD-RSH-CAM's share of exact exchange falls from 100% at short range to 24% at long range, which is the inverse of the crystal's electronic permittivity, and is half way between at 0.3 Å. Where a band edge is made of d levels whose shell isn't full, DD-RSH-CAM's gap can be far too wide: by 1 to 3 eV in the monoxides from MnO to NiO (Liu et al., 2020, J. Phys.: Condens. Matter 32, 015502). In our tests it is 0.7 eV too wide in TiO₂, whose shell is empty, and in LiCoO₂, whose cobalt has no moment, it is 6.5 eV where HSE06 gives 4.2. Our DFT code then ran each of VASP's DD-RSH-CAM supercells again, with its own PAW files, starting from VASP's spins, and sought no other spin. The hybrid's energies and forces, the potentials for its size corrections and the perfect cell's levels are all our DFT code's. VASP's runs give only the shapes and heights of the defect's orbitals, which decide whether a state counts, and the atoms' shares of the spin.", "As the Fermi level rises through the gap, the defect's charge goes from +1 to −1, then −2. (+1/−1) lies 2.04 eV above the valence-band top and 5.14 eV below the conduction-band bottom. It takes more than one electron at once (negative U), and there the charge 0 lies 0.18 eV higher. (−1/−2) lies 5.62 eV above the valence-band top and 1.56 eV below the conduction-band bottom.", "Counting from the valence-band top, the study from r²SCAN's energies, in HSE06's gap of 5.8 eV, has (+1/0) unsettled at 0.84 eV; (0/−1) at 1.20 eV; (−1/−2) at 5.17 eV. That puts (0/−1) 4.60 eV and (−1/−2) 0.63 eV below HSE06's conduction-band bottom. That study's energy at a charge of 0 isn't plain r²SCAN's, whose self-interaction tends to spread a carrier. The trapped hole's energy is taken from its orbital, as calculated in the same structure without that carrier.", "At a charge of −1, it has 6 O at 1.95 to 1.99 Å, where Ta had 6 O at 1.97 to 2.00 Å. At a charge of −2, with one unpaired electron and 96% of the atoms' spin on one Ti, it has 6 O at 2.00 to 2.06 Å, where Ta had 6 O at 1.97 to 2.00 Å. At a charge of +1, it has 6 O at 1.84 to 2.12 Å, where Ta had 6 O at 1.97 to 2.00 Å, and lies 0.3 Å off the site, and one O atom has moved 1.0 Å off its site, and two O have formed a bond of 1.52 Å.", "At a charge of +1, DD-RSH-CAM leaves a force of 1.3 eV/Å, net of any in the perfect cell, on an atom, so that state might gain up to some tenths of an eV by relaxing. With self-interaction taken out, the study in r²SCAN traps a hole 1.20 eV from the valence-band top, at a charge of 0. Methods can differ by half an eV or more on such a carrier, even on one structure.", "In the study in r²SCAN, the last electron at a charge of −2 is bound hardly more deeply, if at all, than one that traps itself in the perfect crystal, which gains 0.68 eV with its self-interaction avoided. So it may belong or pass to the host, and that charge may not be stable."]}, "run_times": {"this_property": ["Our DFT code, r²SCAN DFPT permittivity and Born charges with their ground state (20 atoms, 36 k-points, further k-points of its own for the field's response): 15 s on 16 vCPUs (AMD EPYC).", "Our DFT code, RPA@r²SCAN dielectric matrix at one q-point with its ground state (20 atoms, 2 k-points, 1,059 empty bands, 150 eV screening cutoff): 20 s on 16 vCPUs (AMD EPYC).", "Our DFT code, DD-RSH-CAM single point (20 atoms, 24 k-points): 66 s on 16 vCPUs (AMD EPYC).", "Our DFT code, DD-RSH-CAM's screened stand-in single point with band energies (20 atoms, 24 k-points, bands at 2 k-points): 1.8 min on 16 vCPUs (AMD EPYC).", "Our DFT code, r²SCAN single point (20 atoms, 36 k-points): 13 s on 4 vCPUs (Intel Xeon).", "Our DFT code, HSE06 single point with band energies (20 atoms, 24 k-points, bands at 2 k-points): 91 s on 16 vCPUs (AMD EPYC).", "Our DFT code, r²SCAN single point with band energies (20 atoms, 80 k-points, bands at 4 k-points): 25 s on 4 vCPUs (Intel Xeon).", "Our DFT code, r²SCAN DFPT Γ-point phonons, permittivity and Born charges with their ground state (20 atoms, 36 k-points, further k-points of its own for the field's response): 65 s on 16 vCPUs (AMD EPYC).", "pydefect, finite-size charge corrections, 37 runs: 2 to 4 s each on 4 vCPUs, summing to 90 s.", "Our DFT code, DD-RSH-CAM single point of a supercell, 6 runs (80 atoms, 1 k-point): from 3.6 min to 25 min (spin-polarised) on 4 vCPUs (Intel Xeon), summing to 74 min.", "Its runs, timed or not, include those on the perfect crystal, and the semilocal search for the defect's structures."]}}